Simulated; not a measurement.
{"formula": "LaPdAg", "space_group": "Pnma", "property": "optical response and colour of a metal", "method": {"name": "r²SCAN", "program": "dft", "known_error": "In our tests on 21 metals, its reflectance near 633 nm missed the measured one by 4 percentage points in the median, but by 19 to 28 in copper, TiN and AuAl₂, and in an earlier test by 38 in VN."}, "notes": ["The spectrum is that of independent particles, without local fields or spin–orbit coupling. The free electrons' damping isn't calculated, but taken as 0.1 eV. The transitions between bands are smeared by 0.1 eV, and their lifetimes, which would smooth peaks and dips, are left out.", "A reflectance is a flat surface's at normal incidence, and the colour is that of its mirror reflection in daylight. They and ε are means over polarisations. The film is free-standing and has that mean ε, and the sunlight is AM1.5G. The sphere is far smaller than the wavelength, and a value for a range is a mean over photon energy. The dip is the lowest clear local minimum from 390 to 750 nm, and its place is only rough.", "r²SCAN puts the filled d bands of Ag too high, so any transitions from them begin too low, in a true metal by some tenths of an eV. r²SCAN misplaces the f levels of La, so the transitions from or to them are unreliable.", "The lowest plasmon is taken as the first energy at which ε₁ rises through zero with an ε₂ under 2, or under 5 if that zero is sharp. The strongest peak of energy loss can lie far higher. Over 8 eV ε₁ often grazes zero, so the plasmon can be many eV wide, and another zero could have counted. Its energy hasn't been tested against measurement."], "caution": "The crystal's structure or ground state is in some doubt; see the notes after the results.", "structure": {"cell": {"a": 7.402, "b": 4.199, "c": 8.76}, "sites": [["La", "4c", 0.0585, 0.25, 0.1902], ["Pd", "4c", 0.2343, 0.25, 0.8752], ["Ag", "4c", 0.1229, 0.25, 0.5603]], "relaxed_in": "r²SCAN", "starting_structure": "a guess, made by putting other elements into another crystal's structure, and relaxing or resizing it with learned potentials"}, "values": {"unscreened_plasma_energy_of_free_electrons_eV": 3.4, "least_unscreened_plasma_energy_over_polarisations_eV": 2.97, "polarisation_of_plasmon_and_onset": "along b", "lowest_plasmon_eV": 10.63, "interband_onset_eV": null, "reflectance_percent": {"450 nm": 40, "550 nm": 45, "633 nm": 47, "650 nm": 48}, "permittivity_at_633_nm": {"ε1": -0.28, "ε2": 13}, "dip_in_reflectance": {"wavelength_nm": 460, "reflectance_percent": 40}, "interband_ε2": {"0.5 eV": 71, "0.75 eV": 48, "1 eV": 32, "1.25 eV": 22, "1.5 eV": 17, "2 eV": 13, "3 eV": 12, "5 eV": 7.7}, "plasmonic_quality_−ε1/ε2_at_633_nm": 0.02, "colour_CIELAB": {"L*": 73, "a*": 0, "b*": 4, "C*": 5}, "sunlight_absorbed_by_an_opaque_piece_percent": 45, "daylight_through_a_10_nm_film_percent": 34, "width_of_hyperbolic_range_eV": 0.0, "absorption_of_a_small_sphere_in_water_um2_per_um3": {"400 to 700 nm": 19, "700 to 1350 nm": 7.2}, "mean_interband_ε2_from_800_to_2500_nm": 36}, "ground_state": {"method": "r²SCAN", "program": "dft", "energy_above_hull_meV_per_atom": 0, "magnetic_order": "none"}, "notes_on_the_results": {"notes": ["The free electrons' plasma energy is 3.40 eV (3.4 along a, 3.8 along b and 3.0 along c). The plasmon is given for light polarised along b, where the crystal conducts best. That polarisation's ε₁ first rises through zero at 1.93 eV, but with an ε₂ of 13 that is too damped to count as a plasmon. The lowest zero that is sharp, or has little loss, is the plasmon at 10.63 eV.", "For light polarised along b, the ε₂ of the transitions between bands is already over 1 at 0.3 eV, the lowest energy that is looked at, so no onset is given. A clear window, in which it stays under 1 just above the plasmon, is looked for only where the plasmon lies under 5 eV.", "At 633 nm, by axis, ε is −0.70 + 16i along a, 0.40 + 13i along b and −0.55 + 9.9i along c. Depending on the polarisation, it reflects 51% along a, 46% along b and 43% along c, a contrast of 8 points.", "The absorption of a small sphere of it in water has no strong, clear peak between 0.5 and 5 eV, but rises to 64 μm² per μm³ by 5 eV. The sphere's plasmon needs ε₁ near −3.5 and a small ε₂.", "From 2.96 eV to 3.78 eV, ε₁ is negative for one polarisation and positive for another, and that is the widest of several such stretches. But to count as hyperbolic it has to be larger in size than ε₂ in both, and no such range is 0.05 eV wide. Within that stretch it comes nearest at 3.48 eV, where ε is 1.4 + 11i along a, −1.6 + 10i along b and 1.6 + 11i along c.", "The remaining notes are on the crystal's structure and ground state.", "Learned potentials relaxed some other structures of this formula and put them higher, and DFT didn't calculate them, so one may still be lower."]}, "run_times": {"this_property": ["r²SCAN single point with independent-particle optics (12 atoms, 240 k-points, 120-point k-mesh for the optics, 243 bands, k·p interpolation between the k-points): 3.3 min on 4 vCPUs (Intel Xeon)."]}}